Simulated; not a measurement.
{"formula": "Hf2NbVGe2", "space_group": "Immm", "property": "optical response and colour of a metal", "method": {"name": "r²SCAN", "program": "dft", "known_error": "In our tests on 21 metals, its reflectance near 633 nm missed the measured one by 4 percentage points in the median, but by 19 to 28 in copper, TiN and AuAl₂, and in an earlier test by 38 in VN."}, "notes": ["The spectrum is that of independent particles, without local fields or spin–orbit coupling. The free electrons' damping isn't calculated, but taken as 0.1 eV. The transitions between bands are smeared by 0.1 eV, and their lifetimes, which would smooth peaks and dips, are left out.", "A reflectance is a flat surface's at normal incidence, and the colour is that of its mirror reflection in daylight. They and ε are means over polarisations. The film is free-standing and has that mean ε, and the sunlight is AM1.5G. The sphere is far smaller than the wavelength, and a value for a range is a mean over photon energy.", "The lowest plasmon is taken as the first energy at which ε₁ rises through zero with an ε₂ under 2, or under 5 if that zero is sharp. The strongest peak of energy loss can lie far higher. Over 8 eV ε₁ often grazes zero, so the plasmon can be many eV wide, and another zero could have counted. Its energy hasn't been tested against measurement."], "values": {"unscreened_plasma_energy_of_free_electrons_eV": 4.08, "least_unscreened_plasma_energy_over_polarisations_eV": 3.45, "polarisation_of_plasmon_and_onset": "along a", "lowest_plasmon_eV": 19.44, "interband_onset_eV": null, "reflectance_percent": {"450 nm": 49, "550 nm": 53, "633 nm": 56, "650 nm": 57}, "permittivity_at_633_nm": {"ε1": -0.57, "ε2": 23}, "interband_ε2": {"0.5 eV": 40, "0.75 eV": 35, "1 eV": 33, "1.25 eV": 30, "1.5 eV": 28, "2 eV": 21, "3 eV": 15, "5 eV": 9.4}, "plasmonic_quality_−ε1/ε2_at_633_nm": 0.03, "colour_CIELAB": {"L*": 78, "a*": 0, "b*": 4, "C*": 4}, "sunlight_absorbed_by_an_opaque_piece_percent": 43, "daylight_through_a_10_nm_film_percent": 22, "width_of_hyperbolic_range_eV": 0.0, "absorption_of_a_small_sphere_in_water_um2_per_um3": {"400 to 700 nm": 14, "700 to 1350 nm": 4.7}, "mean_interband_ε2_from_800_to_2500_nm": 33}, "structure": {"cell": {"a": 3.65, "b": 3.886, "c": 14.625}, "sites": [["Hf", "4i", 0, 0, 0.1775], ["Nb", "2b", 0, 0.5, 0.5], ["V", "2d", 0.5, 0, 0.5], ["Ge", "4i", 0, 0, 0.3679]], "relaxed_in": "r²SCAN", "starting_structure": "a calculated one from the Open Quantum Materials Database"}, "ground_state": {"method": "r²SCAN", "program": "dft", "energy_above_hull_meV_per_atom": 3, "magnetic_order": "none"}, "notes_on_the_results": {"notes": ["The free electrons' plasma energy is 4.08 eV (4.5 along a, 4.2 along b and 3.4 along c). The plasmon is given for light polarised along a, where the crystal conducts best. That polarisation's ε₁ first rises through zero at 1.64 eV, but with an ε₂ of 23 that is too damped to count as a plasmon. The lowest zero that is sharp, or has little loss, is the plasmon at 19.44 eV.", "Up to 8 eV, the mean ε₂ of the transitions between bands has a local peak of 9.9 at 6.8 eV. For light polarised along a, the ε₂ of the transitions between bands is already over 1 at 0.3 eV, the lowest energy that is looked at, so no onset is given. A clear window, in which it stays under 1 just above the plasmon, is looked for only where the plasmon lies under 5 eV.", "At 633 nm, by axis, ε is 0.43 + 18i along a, −1.2 + 25i along b and −0.98 + 24i along c. Depending on the polarisation, it reflects 52% along a, 58% along b and 58% along c, a contrast of 6 points.", "The absorption of a small sphere of it in water has no strong, clear peak between 0.5 and 5 eV, but rises to 50 μm² per μm³ by 5 eV. The sphere's plasmon needs ε₁ near −3.5 and a small ε₂.", "From 0.60 eV to 1.64 eV, ε₁ is negative for one polarisation and positive for another, and that is the widest of several such stretches. But to count as hyperbolic it has to be larger in size than ε₂ in both, and no such range is 0.05 eV wide. Within that stretch it comes nearest at 0.73 eV, where ε is −11 + 45i along a, −5.7 + 36i along b and 8.8 + 36i along c."]}, "run_times": {"this_property": ["r²SCAN single point with independent-particle optics (6 atoms, 576 k-points, 52 empty bands, k·p interpolation between the k-points): 10 min on 4 vCPUs (AMD EPYC)."]}}